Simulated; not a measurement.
{"formula": "Li2Fe(SO4)2", "space_group": "P2_1/c", "property": "band gap and magnetic moments under pressure", "method": {"name": "r²SCAN+U (U = 2.5 eV on Fe), from cells of slightly less and more volume with the shape and atoms relaxed, at 0 K", "program": "dft", "known_error": "In our tests of r²SCAN on nine mostly stiff crystals without moments, the gap's dE/d ln V was on average 1.0 eV from the measured one and its dE/dP 7 meV per GPa, though a soft crystal's error per GPa can be many times that, and those tests say nothing of a magnet's slopes."}, "notes": ["The remaining notes are on the crystal's structure and ground state.", "In our tests on oxides, the gap in r²SCAN with a U missed measured ones by 0.5 eV on average, and was about as often too wide as too narrow.", "r²SCAN+U can choose the wrong magnetic order, or give one to a crystal that really has none."], "caution": "Some of these results are doubtful; see the notes after them.", "values": {"gap_slope_with_pressure_meV_per_GPa": 8.0, "gap_slope_with_log_volume_eV": -0.39, "least_direct_gap_slope_with_log_volume_eV": -0.31, "log_moment_slope_with_log_volume": 0.0, "hydrostatic_bulk_modulus_GPa": 48.4}, "structure": {"cell": {"a": 5.003, "b": 8.111, "c": 8.898, "beta": 121.82}, "sites": [["Li", "4e", 0.0076, 0.1327, 0.6029], ["Fe", "2a", 0, 0, 0], ["S", "4e", 0.3335, 0.6998, 0.2977], ["O", "4e", 0.1799, 0.5841, 0.1495], ["O", "4e", 0.1947, 0.6318, 0.7403], ["O", "4e", 0.2827, 0.6523, 0.4411], ["O", "4e", 0.3249, 0.205, 0.1329]], "relaxed_in": "r²SCAN+U (U = 2.5 eV on Fe)", "starting_structure": "a calculated one from the Materials Project"}, "ground_state": {"method": "r²SCAN+U", "program": "dft", "energy_above_hull_meV_per_atom": 2, "band_gap_eV": 3.48, "magnetic_order": "antiferromagnetic"}, "notes_on_the_results": {"notes": ["With 2% less and more volume (steps of 0.02 in ln V), and the shape and atoms relaxed, in the same magnetic order, the pressure changes by +1.01 and −0.93 GPa, which is a bulk modulus of 48.4 GPa. Each 1% of volume changes a by 0.27%, b by 0.23% and c by 0.45%, and the angles too.", "The r²SCAN+U gap changes by +8 meV when squeezed and by −8 meV when stretched, so dE/d ln V is −0.39 eV and dE/dP is 8.0 meV per GPa.", "The least direct gap changes by +7 meV when squeezed and by −5 meV when stretched, so its dE/d ln V is −0.31 eV and its dE/dP is 6.4 meV per GPa.", "The integral of the spin density's size, which is 0.31 μB per atom, changes by +0.01% when squeezed and by −0.01% when stretched, so d ln m/d ln V is 0.00.", "A slope of under 1 eV in the volume is within the method's error, so even its sign is unsure."]}, "run_times": {"this_property": ["r²SCAN+U relaxation in a fixed cell, 9 runs (26 atoms, 144 k-points, spin-polarised): from 59 s (2 steps) to 3.9 min (6 steps) on 16 vCPUs (AMD EPYC), summing to 23 min.", "r²SCAN+U single point with band energies, 3 runs (26 atoms, 144 k-points, spin-polarised): from 57 s (bands at 73 k-points) to 75 s (bands at 75 k-points) on 16 vCPUs (AMD EPYC), summing to 3.2 min.", "Together these used 7.0 vCPU-hours."]}}